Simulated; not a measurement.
{"formula": "SrMgPt2Ga2", "space_group": "P-3m1", "property": "optical response and colour of a metal", "method": {"name": "r²SCAN", "program": "dft", "known_error": "In our tests on 21 metals, its reflectance near 633 nm missed the measured one by 4 percentage points in the median, but by 19 to 28 in copper, TiN and AuAl₂, and in an earlier test by 38 in VN."}, "notes": ["The spectrum is that of independent particles, without local fields or spin–orbit coupling. The free electrons' damping isn't calculated, but taken as 0.1 eV. The transitions between bands are smeared by 0.1 eV, and their lifetimes, which would smooth peaks and dips, are left out.", "The lowest plasmon is taken as the first energy at which ε₁ rises through zero with an ε₂ under 2, or under 5 if that zero is sharp. The strongest peak of energy loss can lie far higher. Over 8 eV ε₁ often grazes zero, so the plasmon can be many eV wide, and another zero could have counted. Its energy hasn't been tested against measurement."], "values": {"unscreened_plasma_energy_of_free_electrons_eV": 5.98, "least_unscreened_plasma_energy_over_polarisations_eV": 2.87, "polarisation_of_plasmon_and_onset": "across c", "lowest_plasmon_eV": 13.53, "interband_onset_eV": null, "reflectance_percent": {"450 nm": 43, "550 nm": 66, "633 nm": 58, "650 nm": 59}, "permittivity_at_633_nm": {"ε1": -2.7, "ε2": 12}, "dip_in_reflectance": {"wavelength_nm": 400, "reflectance_percent": 40}, "interband_ε2": {"0.5 eV": 19, "0.75 eV": 18, "1 eV": 21, "1.25 eV": 10, "1.5 eV": 11, "2 eV": 12, "3 eV": 10, "5 eV": 5.2}, "plasmonic_quality_−ε1/ε2_at_633_nm": 0.24, "colour_CIELAB": {"L*": 84, "a*": -10, "b*": 17, "C*": 20}, "sunlight_absorbed_by_an_opaque_piece_percent": 36, "daylight_through_a_10_nm_film_percent": 36, "width_of_hyperbolic_range_eV": 0.39, "absorption_of_a_small_sphere_in_water_um2_per_um3": {"400 to 700 nm": 27, "700 to 1350 nm": 4.0}, "mean_interband_ε2_from_800_to_2500_nm": 16}, "structure": {"cell": {"a": 4.379, "c": 7.288}, "sites": [["Sr", "1a", 0, 0, 0], ["Mg", "1b", 0, 0, 0.5], ["Pt", "2d", "1/3", "2/3", 0.3171], ["Ga", "2d", "1/3", "2/3", 0.6884]], "relaxed_in": "r²SCAN", "starting_structure": "a calculated one from the Alexandria database"}, "ground_state": {"method": "r²SCAN", "program": "dft", "energy_above_hull_meV_per_atom": 0, "magnetic_order": "none"}, "notes_on_the_results": {"notes": ["A reflectance is a flat surface's at normal incidence, and the colour is that of its mirror reflection in daylight. They and ε are means over polarisations. The film is free-standing, and the sunlight is AM1.5G. The sphere is far smaller than the wavelength, and a value for a range is a mean over photon energy. The dip is the lowest clear local minimum from 390 to 750 nm, and its place is only rough.", "The crystal is so anisotropic that the film is calculated from the whole tensor of ε, and not from its mean. The film's value is the daylight that passes through flat grains which are much wider than the wavelength, averaged over all their orientations, for unpolarised light that falls face on. A single crystal 10 nm thick would pass 33 to 45%, depending on its orientation. A film whose grains are far smaller than its thickness would pass 35%, by Bruggeman's effective medium. We haven't tested either model of the grains against a measured film, and grains of a size between them can give a value outside both.", "The free electrons' plasma energy is 5.98 eV (7.0 across c and 2.9 along c). The plasmon is given for light polarised across c, where the crystal conducts best. That polarisation's ε₁ first rises through zero at 2.99 eV, but with an ε₂ of 5.2 that is too damped to count as a plasmon. The lowest zero that is sharp, or has little loss, is the plasmon at 13.53 eV. By axis, the lowest plasmons are: none under 8 eV (a zero at 2.99 eV is too damped) across c and 6.79 eV (a zero at 0.66 eV is too damped) along c.", "Up to 8 eV, the mean ε₂ of the transitions between bands has a local peak of 11 at 2.9 eV. For light polarised across c, the ε₂ of the transitions between bands is already over 1 at 0.3 eV, the lowest energy that is looked at, so no onset is given. A clear window, in which it stays under 1 just above the plasmon, is looked for only where the plasmon lies under 5 eV.", "At 633 nm, by axis, ε is −10 + 11i across c and 12 + 12i along c. Depending on the polarisation, it reflects 67% across c and 41% along c, a contrast of 26 points.", "Between 0.5 and 5 eV, a small sphere of it in water absorbs with its most prominent peak at 2.58 eV, where its cross-section for each volume is 55 μm² per μm³ and ε is −3.7 + 3.6i for the polarisation that absorbs most. By 5 eV that cross-section has risen further, to 75. The sphere's plasmon needs ε₁ near −3.5 and a small ε₂.", "From 1.07 eV to 1.46 eV the crystal is hyperbolic: ε₁ is negative for one polarisation and positive for another, and in both larger in size than ε₂. The loss matters least at 1.28 eV, where ε is −33 + 14i across c and 14 + 8.2i along c. Its lower end is set by the positive ε₁, and just beyond it ε is 8.4 + 8.7i along c. Its upper end is set by the positive ε₁, and just beyond it ε is 17 + 17i along c."]}, "run_times": {"this_property": ["r²SCAN single point with independent-particle optics (6 atoms, 576 k-points, 51 empty bands): 20 min on 4 vCPUs (AMD EPYC)."]}}